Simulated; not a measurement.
{"formula": "C4H12BN", "space_group": "P-1", "property": "Bader charges", "method": {"name": "r²SCAN+rVV10, with Bader's analysis of the density", "program": "our DFT code", "known_error": "In our tests on over 100 crystals, our DFT code's and VASP's mean charges of an element differed by 0.01 e in the median, and by about 0.3 e at most, in perchlorates, where our DFT code's match a calculation with all the electrons."}, "notes": ["Sites are numbered by element in the order of the structure's list, and are given only where an element's atoms differ by 0.05 e or more.", "A Bader charge is not an oxidation state: in a salt it's usually smaller, and in an alloy it also counts how the atoms share the space.", "Our own script averages the atoms' charges, and gives any maximum of the density on a bond between two like atoms of a non-metal or metalloid to those atoms.", "The remaining notes are on the crystal's structure and ground state.", "In a crystal of molecules, the gap in r²SCAN+rVV10 was typically 35 to 45% narrower than by G₀W₀ in our tests."], "values": {"mean_charges_e": {"C": -0.05, "H": -0.04, "B": 1.96, "N": -1.27}, "charges_of_unlike_sites_e": {"C1": 0.02, "C2": 0.31, "C3": 0.03, "C4": -0.57, "H1": 0.02, "H2": 0.0, "H3": 0.0, "H4": -0.66, "H5": 0.44, "H6": 0.43, "H7": -0.03, "H8": -0.65, "H9": -0.02, "H10": -0.03, "H11": 0.04, "H12": -0.03}, "mean_basin_volumes_Å3": {"C": 8.6, "H": 6.7, "B": 2.7, "N": 11.4}}, "structure": {"cell": {"a": 5.178, "b": 5.47, "c": 9.651, "alpha": 80.46, "beta": 85.75, "gamma": 73.31}, "sites": [["C", "2i", 0.0764, 0.2612, 0.3709], ["C", "2i", 0.201, 0.0501, 0.2818], ["C", "2i", 0.2285, 0.6319, 0.6444], ["C", "2i", 0.2987, 0.5249, 0.7981], ["H", "2i", 0.1125, 0.8889, 0.3106], ["H", "2i", 0.1287, 0.183, 0.4803], ["H", "2i", 0.1714, 0.4183, 0.3404], ["H", "2i", 0.1886, 0.6567, 0.0251], ["H", "2i", 0.2273, 0.0025, 0.0722], ["H", "2i", 0.2388, 0.2889, 0.0963], ["H", "2i", 0.2243, 0.3538, 0.8288], ["H", "2i", 0.2645, 0.9242, 0.8716], ["H", "2i", 0.3072, 0.4854, 0.5755], ["H", "2i", 0.3227, 0.7879, 0.6069], ["H", "2i", 0.4189, 0.9763, 0.2941], ["H", "2i", 0.5179, 0.4542, 0.8081], ["B", "2i", 0.172, 0.7383, 0.8993], ["N", "2i", 0.1452, 0.1476, 0.1306]], "relaxed_in": "r²SCAN+rVV10", "starting_structure": "a measured one from the Crystallography Open Database"}, "ground_state": {"method": "r²SCAN+rVV10", "program": "our DFT code", "energy_above_hull_meV_per_atom": 164, "magnetic_order": "none"}, "notes_on_the_results": {"notes": ["The remaining notes are on the crystal's structure and ground state.", "Its volume ends 8% smaller than in the measured structure from which it began. The calculation leaves out thermal and zero-point expansion."]}, "run_times": {"this_property": ["Our DFT code, r²SCAN+rVV10 single point with Bader charges (36 atoms, 168 k-points): 11 s on 16 vCPUs (AMD EPYC)."]}}